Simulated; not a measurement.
{"formula": "Tl2Cr2VSe6", "space_group": "C2/m", "property": "Bader charges", "method": {"name": "r²SCAN, with Bader's analysis of the density", "program": "our DFT code", "known_error": "In our tests on over 100 crystals, our DFT code's and VASP's mean charges of an element differed by 0.01 e in the median, and by about 0.3 e at most, in perchlorates, where our DFT code's match a calculation with all the electrons."}, "notes": ["A Bader charge is not an oxidation state: in a salt it's usually smaller, and in an alloy it also counts how the atoms share the space.", "Our own script averages the atoms' charges, and gives any maximum of the density on a bond between two like atoms of a non-metal or metalloid to those atoms.", "Electrons between the atoms, as in an electride, count as an atom's unless the density has a maximum there.", "The values leave out spin–orbit coupling.", "The remaining notes are on the crystal's structure and ground state.", "Without a U, r²SCAN can turn an insulating sulfide or selenide with moments into a metal, as r²SCAN did GaV₄S₈ in our tests, though most such metals had no gap in HSE06 either.", "r²SCAN can give a metal moments that are too large, or that the real one lacks, and can choose the wrong order."], "structure": {"cell": {"a": 6.458, "b": 11.02, "c": 7.875, "beta": 105.94}, "sites": [["Tl", "4g", 0, 0.1643, 0], ["Cr", "4h", 0, 0.3288, 0.5], ["V", "2c", 0, 0, 0.5], ["Se", "4i", 0.2758, 0, 0.3187], ["Se", "8j", 0.232, 0.165, 0.685]], "relaxed_in": "r²SCAN", "starting_structure": "a calculated one from the Alexandria database"}, "values": {"mean_charges_e": {"Tl": 0.61, "Cr": 1.25, "V": 1.44, "Se": -0.86}, "mean_basin_volumes_Å3": {"Tl": 29.7, "Cr": 10.8, "V": 10.5, "Se": 28.9}}, "ground_state": {"method": "r²SCAN", "program": "our DFT code", "energy_above_hull_meV_per_atom": 33, "magnetic_order": "ferromagnetic"}, "run_times": {"this_property": ["Our DFT code, r²SCAN single point with Bader charges (11 atoms, 384 k-points, spin-polarised): 2.3 min on 16 vCPUs (Intel Xeon)."]}}